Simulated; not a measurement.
{"formula": "MgPtZn", "space_group": "P-62m", "property": "orbital make-up of the electronic states", "method": {"name": "r²SCAN, with Löwdin's projections of the states", "program": "our DFT code", "known_error": "In our tests on 61 crystals, our DFT code and VASP agreed within 0.05 eV on a centre and 1 point on a share nine times in ten, but another choice of orbitals often changes a share by 10 to 60% of itself, and typically moves a centre by 0.1 eV, or by 0.3 for an early metal's d and 0.7 for a metal's p."}, "notes": ["Our DFT code projects the states on free atoms' orbitals, made orthogonal by Löwdin's method, and our own script averages over energy, so counts and shares are approximate.", "A shell's centre is the mean energy of the middle 80% of its filled states, over all its element's atoms, and its marks are the means around their 10% and 90% points. Its count includes its share of the bonds, so a formally empty shell has one too.", "In our tests against measurement (in arXiv:1505.05245 and arXiv:2007.11150), r²SCAN put the d states of Zn and Cd 1.6 to 3.2 eV too high.", "Energies are from the Fermi level, and states are counted down to −12 eV, or −17 for Zn 3d. A shell may have gaps between its marks, so its centre is a mean and needn't be a level. Weight in a distant band can pull a mark far out, and the centre too.", "Densities of states are of both spins, and are converged to about 5%, except beside narrow peaks and in dips. Those at the Fermi level are averaged over about 0.1 eV, so beside a steep edge they take in its tail.", "These states are calculated without spin–orbit coupling, which would split Pt 5d."], "caution": "Some of these results are doubtful; see the notes after them.", "values": {"filled_shells": {"Pt 5d": {"electrons_per_atom": 9.5, "centre_eV": -3.34, "lower_mark_eV": -5.1, "upper_mark_eV": -2.3}, "Zn 3d": {"electrons_per_atom": 10.0, "centre_eV": -7.38, "lower_mark_eV": -7.7, "upper_mark_eV": -6.8}}, "states_at_the_fermi_level_per_eV_per_atom": 0.29, "mean_states_per_eV_per_atom_in_ranges_from_the_fermi_level": {"−1.5 to 0 eV": 0.28, "−0.3 to 0 eV": 0.27, "0 to 0.3 eV": 0.28, "0 to 1.5 eV": 0.29}, "shares_at_the_fermi_level_percent": {"Pt 5d": 17, "Zn 3d": 1, "the rest": 82}, "states_at_the_fermi_level_per_eV_per_atom_of_its_element": {"Pt 5d": 0.15, "Zn 3d": 0.009}}, "structure": {"cell": {"a": 6.64, "c": 3.911}, "sites": [["Mg", "3f", 0.417, 0, 0], ["Pt", "1a", 0, 0, 0], ["Pt", "2d", "1/3", "2/3", 0.5], ["Zn", "3g", 0.7499, 0, 0.5]], "relaxed_in": "r²SCAN", "starting_structure": "a calculated one from the Alexandria database"}, "ground_state": {"method": "r²SCAN", "program": "our DFT code", "energy_above_hull_meV_per_atom": 25, "magnetic_order": "none"}, "notes_on_the_results": {"notes": ["Within 1.5 eV of the Fermi level the density of states, per eV and atom and averaged over about 0.1 eV, is highest (0.33) at +0.95 eV. Within 1.5 eV of the Fermi level it is lowest (0.22) at the lower end of that range.", "The rest of the states lies in shells that aren't named, such as most elements' outer s, or in no orbital, as between the atoms. At the Fermi level it is so large that the named shells are a poor description. Most metals' empty p shells aren't projected on, so their neighbours' counts and shares take in part of that weight.", "The remaining notes are on the crystal's structure and ground state.", "The crystal lies 25 meV per atom above another structure of this formula, one built by analogy with a form of MgCoZn, in space group Imma."]}, "run_times": {"this_property": ["Our DFT code, r²SCAN single point with density of states (9 atoms, 324 k-points, 2,448-point k-mesh for the density of states): 38 s on 16 vCPUs (Intel Xeon)."]}}